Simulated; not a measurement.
{"formula": "LaW2B6", "space_group": "Immm", "property": "optical response and colour of a metal", "method": {"name": "r²SCAN", "program": "dft", "known_error": "In our tests on 21 metals, its reflectance near 633 nm missed the measured one by 4 percentage points in the median, but by 19 to 28 in copper, TiN and AuAl₂, and in an earlier test by 38 in VN."}, "notes": ["The spectrum is that of independent particles, without local fields or spin–orbit coupling. The free electrons' damping isn't calculated, but taken as 0.1 eV. The transitions between bands are smeared by 0.1 eV, and their lifetimes, which would smooth peaks and dips, are left out.", "A reflectance is a flat surface's at normal incidence, and the colour is that of its mirror reflection in daylight. They and ε are means over polarisations. The film is free-standing and has that mean ε, and the sunlight is AM1.5G. The sphere is far smaller than the wavelength, and a value for a range is a mean over photon energy.", "r²SCAN misplaces the f levels of La, so the transitions from or to them are unreliable.", "The lowest plasmon is taken as the first energy at which ε₁ rises through zero with an ε₂ under 2, or under 5 if that zero is sharp. The strongest peak of energy loss can lie far higher. Over 8 eV ε₁ often grazes zero, so the plasmon can be many eV wide, and another zero could have counted. Its energy hasn't been tested against measurement."], "values": {"unscreened_plasma_energy_of_free_electrons_eV": 4.62, "least_unscreened_plasma_energy_over_polarisations_eV": 4.45, "polarisation_of_plasmon_and_onset": "none, as they are those of the mean ε", "lowest_plasmon_eV": 20.26, "interband_onset_eV": null, "reflectance_percent": {"450 nm": 44, "550 nm": 49, "633 nm": 53, "650 nm": 54}, "permittivity_at_633_nm": {"ε1": -1.0, "ε2": 17}, "interband_ε2": {"0.5 eV": 41, "0.75 eV": 41, "1 eV": 35, "1.25 eV": 35, "1.5 eV": 27, "2 eV": 17, "3 eV": 12, "5 eV": 12}, "plasmonic_quality_−ε1/ε2_at_633_nm": 0.06, "colour_CIELAB": {"L*": 76, "a*": 0, "b*": 5, "C*": 5}, "sunlight_absorbed_by_an_opaque_piece_percent": 43, "daylight_through_a_10_nm_film_percent": 29, "width_of_hyperbolic_range_eV": 0.0, "absorption_of_a_small_sphere_in_water_um2_per_um3": {"400 to 700 nm": 18, "700 to 1350 nm": 5.0}, "mean_interband_ε2_from_800_to_2500_nm": 36}, "structure": {"cell": {"a": 3.181, "b": 7.061, "c": 8.61}, "sites": [["La", "2a", 0, 0, 0], ["W", "4j", 0.5, 0, 0.347], ["B", "4h", 0, 0.1625, 0.5], ["B", "8l", 0, 0.2375, 0.3055]], "relaxed_in": "r²SCAN", "starting_structure": "a calculated one, made by putting other elements into a structure from the Materials Project or the Crystallography Open Database and relaxing it with the learned potential PET-OMat"}, "ground_state": {"method": "r²SCAN", "program": "dft", "energy_above_hull_meV_per_atom": 42, "magnetic_order": "none"}, "notes_on_the_results": {"notes": ["The free electrons' plasma energy is 4.62 eV (4.4 along a, 4.6 along b and 4.8 along c). The mean ε₁ first rises through zero at 0.97 eV, but with an ε₂ of 36 that is too damped to count as a plasmon. The lowest zero that is sharp, or has little loss, is the plasmon at 20.26 eV.", "Up to 8 eV, the mean ε₂ of the transitions between bands has local peaks of 45 at 0.6 eV and 12 at 4.8 eV. It is already over 1 at 0.3 eV, the lowest energy that is looked at, so no onset is given. A clear window, in which it stays under 1 just above the plasmon, is looked for only where the plasmon lies under 5 eV.", "At 633 nm, by axis, ε is 2.6 + 15i along a, −1.1 + 23i along b and −4.6 + 14i along c. Depending on the polarisation, it reflects 46% along a, 57% along b and 55% along c, a contrast of 10 points by the unrounded values.", "The absorption of a small sphere of it in water has no strong, clear peak between 0.5 and 5 eV, but rises to 38 μm² per μm³ by 5 eV. The sphere's plasmon needs ε₁ near −3.5 and a small ε₂.", "From 5.14 eV to 7.76 eV, ε₁ is negative for one polarisation and positive for another, and that is the widest of several such stretches. But to count as hyperbolic it has to be larger in size than ε₂ in both, and no such range is 0.05 eV wide. Within that stretch it comes nearest at 6.56 eV, where ε is −0.97 + 9.4i along a, 2.6 + 8.4i along b and 1.6 + 7.0i along c."]}, "run_times": {"this_property": ["r²SCAN single point with independent-particle optics (9 atoms, 640 k-points, 160-point k-mesh for the optics, 85 bands, k·p interpolation between the k-points): 56 s on 4 vCPUs (AMD EPYC)."]}}